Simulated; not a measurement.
{"formula": "Y3Ga12Al", "space_group": "P4/mmm", "property": "electric field gradients and quadrupole couplings", "method": {"name": "r²SCAN", "program": "dft", "known_error": "In our tests on 74 crystals, 83 quadrupole couplings of various elements lay typically 10% from the measured ones, and within 25% four times in five, though small ones can be far off."}, "notes": ["The gradients are for atoms at rest. Vzz is the tensor's principal value of largest size. A coupling is the size of eQVzz/h, for the isotope's tabulated quadrupole moment Q (Stone, IAEA, INDC(NDS)-0833, 2021). A site's number counts its element's sites in the structure's order."], "caution": "Some of these results are doubtful; see the notes after them.", "structure": {"cell": {"a": 4.239, "c": 16.687}, "sites": [["Y", "1a", 0, 0, 0], ["Y", "2g", 0, 0, 0.2599], ["Ga", "1c", 0.5, 0.5, 0], ["Ga", "1d", 0.5, 0.5, 0.5], ["Ga", "2h", 0.5, 0.5, 0.2421], ["Ga", "4i", 0, 0.5, 0.1291], ["Ga", "4i", 0, 0.5, 0.3916], ["Al", "1b", 0, 0, 0.5]], "relaxed_in": "r²SCAN", "starting_structure": "a calculated one from the Alexandria database"}, "values": {"sites": {"Y1": {"Vzz_1e21_V_per_m2": -0.24, "asymmetry": 0.0}, "Y2": {"Vzz_1e21_V_per_m2": 1.24, "asymmetry": 0.0}, "Ga1": {"Vzz_1e21_V_per_m2": 7.97, "asymmetry": 0.0, "isotope": "69Ga", "quadrupole_coupling_size_MHz": 33.0, "highest_NQR_line_MHz": 16.5}, "Ga2": {"Vzz_1e21_V_per_m2": -2.49, "asymmetry": 0.0, "isotope": "69Ga", "quadrupole_coupling_size_MHz": 10.3, "highest_NQR_line_MHz": 5.16}, "Ga3": {"Vzz_1e21_V_per_m2": 6.78, "asymmetry": 0.0, "isotope": "69Ga", "quadrupole_coupling_size_MHz": 28.1, "highest_NQR_line_MHz": 14.0}, "Ga4": {"Vzz_1e21_V_per_m2": 5.96, "asymmetry": 0.37, "isotope": "69Ga", "quadrupole_coupling_size_MHz": 24.7, "highest_NQR_line_MHz": 12.6}, "Ga5": {"Vzz_1e21_V_per_m2": 3.87, "asymmetry": 0.29, "isotope": "69Ga", "quadrupole_coupling_size_MHz": 16.0, "highest_NQR_line_MHz": 8.11}, "Al": {"Vzz_1e21_V_per_m2": 0.27, "asymmetry": 0.0, "Vzz_axis": "along c", "isotope": "27Al", "quadrupole_coupling_size_MHz": 0.944, "highest_NQR_line_MHz": 0.283}}}, "ground_state": {"method": "r²SCAN", "program": "dft", "energy_above_hull_meV_per_atom": 85, "magnetic_order": "none"}, "notes_on_the_results": {"notes": ["At Al, a coarser mesh of k-points changes the gradient by 10%.", "By Löwdin's projections, Al's p orbital along the axis of Vzz holds 0.59 electrons, and the two across it 0.60 each on average. These counts move charge from anions to cations, so they compare only between sites with like neighbours, and to about 0.03 electron. In our tests an imbalance of under 0.2 electron followed the gradient poorly.", "At Y1, Y2, Ga1, Ga2, Ga3, Ga4 and Ga5, a coarser mesh of k-points may change the gradient by up to a quarter, or by 0.04 × 10²¹ V/m² where it is small."]}, "run_times": {"this_property": ["r²SCAN single point with electric field gradients (16 atoms, 676 k-points): 14 s on 16 vCPUs (AMD EPYC).", "r²SCAN single point with electric field gradients (16 atoms, 288 k-points): 35 s on 4 vCPUs (AMD EPYC).", "r²SCAN single point (16 atoms, 288 k-points): 52 s on 4 vCPUs (AMD EPYC).", "Together these used 9.5 vCPU-minutes."]}}